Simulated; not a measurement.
{"formula": "Lu2WO6", "space_group": "P2_12_12_1", "property": "orbital make-up of the electronic states", "method": {"name": "r²SCAN, with Löwdin's projections of the states", "program": "our DFT code", "known_error": "In our tests on 61 crystals, our DFT code and VASP agreed within 0.05 eV on a centre and 1 point on a share nine times in ten, but another choice of orbitals often changes a share by 10 to 60% of itself, and typically moves a centre by 0.1 eV, or by 0.3 for an early metal's d and 0.7 for a metal's p."}, "notes": ["Our DFT code projects the states on free atoms' orbitals, made orthogonal by Löwdin's method, and our own script averages over energy, so counts and shares are approximate.", "A shell's centre is the mean energy of the middle 80% of its filled states, over all its element's atoms, and its marks are the means around their 10% and 90% points. Its count includes its share of the bonds, so a formally empty shell has one too.", "What a shell has below the lowest energy that is counted, as in the 2s bands of N, O and F, is left out, so its count can be short.", "Energies are from the valence-band top, and states are counted down to −12 eV. A shell may have gaps between its marks, so its centre is a mean and needn't be a level. Weight in a distant band can pull a mark far out, and the centre too.", "The shares of the highest filled and the lowest empty state are means over any states that are degenerate with them. Those within 0.3 eV can differ, since a flatter band nearby can outweigh that state.", "The rest of the states lies in shells that aren't named, such as most elements' outer s, or in no orbital, as between the atoms. Most metals' empty p shells aren't projected on, so their neighbours' counts and shares take in part of that weight.", "The d shell of Lu is wide enough to take in part of the neighbours' states, so its weight in the filled states can be too high.", "r²SCAN puts Lu's filled 4f levels too high, so their centre is too shallow, and their share of the highest filled states can be too high.", "These states are calculated without spin–orbit coupling, which would split Lu 4f and W 5d.", "The remaining notes are on the crystal's structure and ground state.", "In a wide-gap oxide of Ti, V, Nb, Ta, Mo or W, the gap in r²SCAN is typically 0 to 15% below the measured edge of absorption, by our tests.", "With spin–orbit coupling a gap in r²SCAN is usually too narrow, so it needn't be nearer the real one than the gap without."], "caution": "The crystal's structure or ground state is in some doubt; see the notes after the results.", "structure": {"cell": {"a": 5.135, "b": 8.94, "c": 9.753}, "sites": [["Lu", "4a", 0.0147, 0.1038, 0.4674], ["Lu", "4a", 0.04, 0.2194, 0.8736], ["W", "4a", 0.0376, 0.4948, 0.3448], ["O", "4a", 0.09, 0.8421, 0.032], ["O", "4a", 0.1778, 0.6381, 0.8182], ["O", "4a", 0.1776, 0.9543, 0.302], ["O", "4a", 0.1975, 0.6412, 0.2345], ["O", "4a", 0.2345, 0.1155, 0.0699], ["O", "4a", 0.2468, 0.5896, 0.4955]], "relaxed_in": "r²SCAN", "starting_structure": "a calculated one from the Alexandria database"}, "values": {"filled_shells": {"Lu 5d": {"electrons_per_atom": 1.1, "centre_eV": -2.87, "lower_mark_eV": -4.8, "upper_mark_eV": -0.8}, "Lu 4f": {"electrons_per_atom": 14.0, "centre_eV": -1.67, "lower_mark_eV": -2.1, "upper_mark_eV": -1.1}, "W 5d": {"electrons_per_atom": 3.0, "centre_eV": -4.33, "lower_mark_eV": -5.0, "upper_mark_eV": -2.4}, "O 2p": {"electrons_per_atom": 4.9, "centre_eV": -2.21, "lower_mark_eV": -4.6, "upper_mark_eV": -0.4}}, "shares_within_0.3_eV_of_the_valence_band_top_percent": {"O 2p": 87, "Lu 4f": 9, "Lu 5d": 2, "W 5d": 1, "the rest": 2}, "shares_within_0.3_eV_of_the_conduction_band_bottom_percent": {"W 5d": 63, "O 2p": 25, "Lu 5d": 7, "the rest": 5}, "shares_of_the_highest_filled_state_percent": {"O 2p": 89, "Lu 4f": 7, "Lu 5d": 2, "the rest": 1}, "shares_of_the_lowest_empty_state_percent": {"W 5d": 63, "O 2p": 22, "Lu 5d": 10, "the rest": 5}}, "ground_state": {"method": "r²SCAN", "program": "our DFT code", "energy_above_hull_meV_per_atom": 25, "magnetic_order": "none"}, "notes_on_the_results": {"notes": ["The remaining notes are on the crystal's structure and ground state.", "The crystal lies 25 meV per atom above another structure of this formula, a measured one (COD 7712111) in space group P2/c.", "The ground state's band edges weren't searched for again with spin–orbit coupling, so its gap with that may be too wide."]}, "run_times": {"this_property": ["Our DFT code, r²SCAN single point with density of states (36 atoms, 45 k-points, 462-point k-mesh for the density of states): 3.6 min on 16 vCPUs (AMD EPYC)."]}}